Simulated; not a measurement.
{"formula": "Cs2SnI2Cl2", "space_group": "I4/mmm", "property": "Seebeck coefficient against doping and temperature", "of": {"carriers": "electrons"}, "method": {"name": "Boltzmann equation at a constant relaxation time, on HSE06's bands with spin–orbit coupling, as our own script fitted them to its levels and r²SCAN's", "program": "The DFT code and BoltzTraP2 26.3.1", "known_error": "In our only tests with gaps over 1 eV in r²SCAN, on three oxides and TiCoSb, whose gaps reach 2.2 eV, it fell short of all 14 measured coefficients, typically by a third. Our checks add no k-points between the lines that a note describes, so a value can occasionally be off by several times what they show, above all where many bands cross near an edge, as in a supercell."}, "notes": ["Each mass is that of one parabolic band with as many electrons and the same conductivity or Seebeck coefficient.", "While one sign of carrier conducts, the coefficient depends on how the relaxation time changes with energy, and not on its length. The second set of values has scattering in proportion to the density of states, which in doped crystals missed measurements by more, nearly always falling short, and sometimes had the wrong sign.", "Doping only moves the Fermi level in the static crystal's bands, which is crude at 10²¹ per cm³. Phonon drag and polarons are left out, and whether the crystal can be so doped or so heated isn't calculated.", "The remaining notes are on the crystal's structure and ground state.", "The gap of a halide in r²SCAN+rVV10 is typically 25 to 35% too narrow, by our tests.", "With spin–orbit coupling a gap in r²SCAN+rVV10 is usually too narrow, so it needn't be nearer the real one than the gap without."], "caution": "Some of these results are doubtful; see the notes after them.", "values": {"net_doping_per_cm3": [1e+18, 1e+19, 1e+20, 1e+21], "seebeck_coefficient_microvolt_per_K": {"300 K": [-431, -234, -64, null], "600 K": [-503, -306, -125, -55], "900 K": [-558, -361, -178, -77]}, "seebeck_coefficient_with_scattering_by_density_of_states_microvolt_per_K": {"300 K": [-415, -218, -41, null], "600 K": [-474, -276, -88, -30], "900 K": [-514, -316, -127, -42]}, "seebeck_coefficient_by_axis_microvolt_per_K": {"a": {"300 K": [-431, -234, -65, null], "600 K": [-503, -306, -125, -55], "900 K": [-558, -361, -178, -77]}, "c": {"300 K": [null, null, null, null], "600 K": [null, null, null, null], "900 K": [null, null, null, null]}}, "conductivity_over_relaxation_time_1e18_per_ohm_m_s": {"300 K": [0.094, 0.92, 7.6, null], "600 K": [0.081, 0.8, 7.1, 58], "900 K": [0.073, 0.72, 6.7, 58]}, "conductivity_over_relaxation_time_by_axis_1e18_per_ohm_m_s": {"a": {"300 K": [0.14, 1.4, 11, null], "600 K": [0.12, 1.2, 11, 87], "900 K": [0.11, 1.1, 10, 87]}, "c": {"300 K": [null, null, null, null], "600 K": [null, null, null, null], "900 K": [null, null, null, null]}}, "undoped_seebeck_coefficient_microvolt_per_K": {"900 K": 54}, "undoped_seebeck_coefficient_with_scattering_by_density_of_states_microvolt_per_K": {"900 K": 195}, "undoped_seebeck_coefficient_by_axis_microvolt_per_K": {"a": {"900 K": 55}, "c": {"900 K": null}}, "undoped_conductivity_over_relaxation_time_1e18_per_ohm_m_s": {"900 K": 9e-05}, "undoped_conductivity_over_relaxation_time_by_axis_1e18_per_ohm_m_s": {"a": {"900 K": 0.00013}, "c": {"900 K": null}}, "undoped_carriers_of_each_sign_per_cm3": {"900 K": 580000000000000.0}, "fermi_level_above_the_conduction_band_bottom_eV": {"300 K": [-0.07, -0.01, 0.11, null], "600 K": [-0.2, -0.07, 0.09, 0.49], "900 K": [-0.34, -0.15, 0.06, 0.49]}, "conductivity_mass_in_electron_masses": {"300 K": [0.3, 0.31, 0.37, null], "600 K": [0.35, 0.35, 0.4, 0.48], "900 K": [0.39, 0.39, 0.42, 0.49]}, "seebeck_mass_in_electron_masses": {"300 K": [0.62, 0.6, 0.47, null], "600 K": [0.54, 0.53, 0.51, 0.93], "900 K": [0.55, 0.55, 0.57, 0.89]}, "highest_power_factor_over_relaxation_time_1e10_W_per_m_K2_s": {"300 K": 5.6, "600 K": 18, "900 K": 34}, "doping_at_that_power_factor_per_cm3": {"300 K": 2e+19, "600 K": 9e+20, "900 K": 9e+20}, "seebeck_coefficient_at_that_power_factor_microvolt_per_K": {"300 K": -170, "600 K": -59, "900 K": -80}, "with_a_coefficient_of_at_least_100_microvolt_per_K": {"highest_power_factor_over_relaxation_time_1e10_W_per_m_K2_s": {"600 K": 12, "900 K": 30}, "doping_at_that_power_factor_per_cm3": {"600 K": 6e+19, "900 K": 5e+20}, "seebeck_coefficient_at_that_power_factor_microvolt_per_K": {"600 K": -162, "900 K": -100}}, "gap_of_these_bands_eV": 1.82}, "structure": {"cell": {"a": 5.555, "c": 18.804}, "sites": [["Cs", "4e", 0, 0, 0.3711], ["Sn", "2a", 0, 0, 0], ["I", "4e", 0, 0, 0.1681], ["Cl", "4c", 0, 0.5, 0]], "relaxed_in": "r²SCAN+rVV10", "starting_structure": "a calculated one from the Open Quantum Materials Database"}, "ground_state": {"method": "r²SCAN+rVV10", "program": "dft", "energy_above_hull_meV_per_atom": 0, "magnetic_order": "none"}, "notes_on_the_results": {"notes": ["The bands are r²SCAN's, corrected by a fit to HSE06's own levels at 36 k-points. Near the edges the fit misses a point that is left out of it by about 1 meV, on average.", "The bands have a gap of 1.82 eV, against a gap of 1.49 eV in r²SCAN with spin–orbit coupling.", "Within 0.3 eV of their bottom, the conduction bands have minima at the zone-boundary point k = (0.5, 0.5, 0) (one valley). Here k is in the reciprocal axes of the conventional cell. Valleys with a barrier of under 15 meV between them count as one. Where two bands cross, the interpolation can make the crossing look like a valley.", "The sums count the calculated bands' states within 1.2 eV of the band edges, with BoltzTraP2's limit on the Fermi function's argument (fd._FD_XMAX) set to 60. For the second set, our script finds the mean squared velocity at each energy in bins of 0.005 meV, on up to eight randomly shifted k-meshes.", "BoltzTraP2 interpolated the bands from 154 k-points that symmetry leaves distinct, and misses further points near the edges by about 1 meV. The crystal's lattice planes lie up to 9.4 Å apart, so each k-point near a band edge was put on a line of 12 across the zone, at right angles to those planes. As a check, the sums were repeated with lines of half as many, and with a Fourier series that is smoother from one line to the next, each time with other random shifts. That changes the given tables of Seebeck coefficients and conductivities by 5% or less, with a coefficient's size taken as at least 86 μV/K and at most 500. Any that it changes by over 5%, or doesn't give, is null, as is an axis's coefficient wherever its conductivity is. So is any mass or power factor that rests on one, or itself changes by over 10%, or whose best doping isn't settled. The values along an axis are null wherever it conducts under 2% as well as the best, since the fit's errors of a few meV can exceed the bands' own dispersion along it.", "The undoped values hang on the gap, and the coefficient above all on the assumption that electrons and holes have the same relaxation time. At 900 K they hold only for a perfect crystal, since a real one's defects can outnumber so few carriers. At 300 and 600 K so few carriers cross the gap that they aren't given.", "A Seebeck coefficient is also null where the Fermi level would lie over 0.5 eV beyond the gap, which wasn't calculated.", "The values without an axis are for grains of all orientations side by side. It can conduct under 5% as well along c as it does at best, so the coefficient there is of little use.", "The highest power factor is sought among the dopings of 10¹⁷ to 10²¹ per cm³ that give the coefficient the carriers' own sign, and leave the Fermi level within 0.5 eV of the gap. At 600 and 900 K its coefficient is under 100 μV/K in size, so the carriers' own conduction of heat would leave a poor thermoelectric."]}, "run_times": {"this_property": ["r²SCAN single point, 2 runs (7 atoms): 6 s (32 k-points) and 8 s (147 k-points) on 4 vCPUs (AMD EPYC).", "r²SCAN single point with band energies, 2 runs (7 atoms, 32 k-points): 9 s (bands at 16 k-points) and 11 s (bands at 51 k-points) on 4 vCPUs (AMD EPYC).", "r²SCAN+SOC single point with band energies, 4 runs (7 atoms, 32 k-points): from 6 s (bands at 16 k-points) to 20 s (bands at 65 k-points) on 16 vCPUs (AMD EPYC), summing to 44 s.", "r²SCAN+SOC single point with band energies (7 atoms, 32 k-points, bands at 6 k-points): 19 s on 4 vCPUs (AMD EPYC).", "Gaussian-process model of a hybrid's correction to the bands, 3 runs: 1 s each on 4 vCPUs (Intel Xeon), summing to 3 s.", "HSE06+SOC single point with band energies, 2 runs (7 atoms, 25 k-points, light settings): 68 s (bands at 12 k-points) and 77 s (bands at 18 k-points) on 16 vCPUs (AMD EPYC).", "r²SCAN+SOC single point with band energies (7 atoms, 32 k-points, bands at 34 k-points): 27 s on 16 vCPUs (Intel Xeon).", "BoltzTraP2, band interpolation and Boltzmann transport, 3 runs (7 atoms, 3 bands): from 6 s (154 irreducible k-points) to 9 s (126 irreducible k-points) on 4 vCPUs (AMD EPYC), summing to 22 s.", "BoltzTraP2, band interpolation and search for valleys (7 atoms, 3 bands, 126 irreducible k-points): 5 s on 4 vCPUs (AMD EPYC).", "Together these used 63 vCPU-minutes."]}}